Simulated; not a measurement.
{"formula": "FePTe", "space_group": "P2_1/c", "property": "relaxed structure and formation energy", "method": {"name": "r²SCAN", "program": "dft", "known_error": "On compounds other than oxides and halides in our tests, it missed measured formation enthalpies by 0.06 eV per atom and volumes by 1.6% on average. Its competing phases and elements may have used any of our builds. Put on one zero, their energies agreed within 0.13 meV per atom in nine of ten, but about one magnetic run in fifty ended in another state."}, "notes": ["A learned potential took the relaxation's first steps, and DFT finished it. No distortion of lower symmetry was looked for, except any that an order of spins or orbitals brings, so the crystal may be unstable against one.", "The values with spin–orbit coupling rest on a further run, with no atom moved. All the others leave it out.", "The hull is built from a list of measured and predicted phases of these elements, in the same method. Most of those were relaxed by a learned potential and then loosely by DFT, which in a few left the potential's cell as it was.", "In our tests the cohesive energies of 22 transition metals missed by 0.4 eV per atom on average, and a compound carries its elements' errors in proportion.", "Our list of phases has no other structure of this formula, so none was compared."], "caution": "Some of these results are doubtful; see the notes after them.", "structure": {"cell": {"a": 6.048, "b": 5.938, "c": 6.032, "beta": 113.32}, "sites": [["Fe", "4e", 0.2044, 0.0172, 0.2041], ["P", "4e", 0.139, 0.1459, 0.8376], ["Te", "4e", 0.3437, 0.6246, 0.1398]], "relaxed_in": "r²SCAN", "before_relaxation": {"source": "a calculated one from the Alexandria database", "space_group": "P2_1/c", "cell": {"a": 6.064, "b": 5.948, "c": 6.064, "beta": 113.53}, "sites": [["Fe", "4e", 0.2048, 0.0171, 0.2038], ["P", "4e", 0.1393, 0.1486, 0.8382], ["Te", "4e", 0.3438, 0.6253, 0.1391]]}}, "values": {"formation_energy_eV_per_atom": -0.226, "energy_above_hull_meV_per_atom": 74, "cohesive_energy_eV_per_atom": 3.67, "band_gap_eV": 1.04, "gap_is_direct": false, "least_direct_gap_eV": 1.08, "density_g_per_cm3": 7.16, "volume_Å3_per_atom": 16.58, "magnetic_order": "none", "formation_energy_with_spin_orbit_eV_per_atom": -0.221, "band_gap_with_spin_orbit_eV": 1.02, "least_direct_gap_with_spin_orbit_eV": 1.08, "dimensions_of_bonding": 3, "is_polar": false, "nearest_neighbours_Å": {"Fe–P": 2.21, "Fe–Te": 2.56}, "neighbours": {"Fe": "3 P (1 at 2.21, 1 at 2.22 and 1 at 2.25 Å), 3 Te (2 at 2.56 and 1 at 2.59 Å) and 1 Fe at 2.72 Å [FeP₃Te₃ octahedron, angles 81 to 104°]", "P": "3 Fe (1 at 2.21, 1 at 2.22 and 1 at 2.25 Å) and 1 Te at 2.59 Å", "Te": "3 Fe (2 at 2.56 and 1 at 2.59 Å) and 1 P at 2.59 Å"}, "lowest_mixture_of_other_formulas": [{"formula": "FeP", "space_group": "Pnma", "share_of_atoms": 0.667, "formation_energy_eV_per_atom": -0.45, "structure_is_from": "the Materials Project"}, {"formula": "Te", "share_of_atoms": 0.333}], "energy_above_that_mixture_meV_per_atom": 74}, "notes_on_the_results": {"notes": ["Through its 3 P, Fe shares an edge with 1 Fe, and corners with 4 Fe (Fe–P–Fe 130 to 132°). That count leaves out Te.", "The formation energy is relative to ferromagnetic bcc Fe, black P (measured enthalpies usually start from red P or else from white P, which lies higher) and trigonal Te.", "The relaxed crystal is itself among the listed phases, one built by analogy with a form of FeAsTe.", "No moments survive from a start with parallel spins.", "The band gap is indirect, from the zone-boundary point k = (0.5, 0, 0) to the zone-boundary point k = (0.5, 0.5, −0.5). The least direct gap lies at the zone-boundary point k = (0.5, 0, 0). Here k is in the reciprocal axes of the conventional cell.", "Without spin–orbit coupling, a narrow gap in r²SCAN of a compound of Sb, Te, Hg or Tl can be too wide as well as too narrow."]}, "run_times": {"relaxation_and_ground_state": ["The learned potential PET-OMat, first guess at the structure, which DFT may not use (12 atoms): 7 s on 4 vCPUs (AMD EPYC).", "r²SCAN single point, 3 runs (12 atoms): from 6 s (36 k-points) to 16 s (192 k-points) on 4 vCPUs (AMD EPYC), summing to 36 s.", "r²SCAN relaxation (12 atoms, 48 k-points, 7 steps): 16 s on 4 vCPUs (AMD EPYC).", "r²SCAN single point with band energies (12 atoms, 48 k-points, bands at 86 k-points): 8 s on 16 vCPUs (AMD EPYC).", "r²SCAN single point with band energies (12 atoms, 48 k-points, bands at 18 k-points): 10 s on 4 vCPUs (AMD EPYC).", "r²SCAN+SOC single point with band energies (12 atoms, 36 k-points, bands at 12 k-points): 10 s on 16 vCPUs (AMD EPYC).", "Together these used 9.4 vCPU-minutes."]}}